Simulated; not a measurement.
{"formula": "Ba5Bi2O2", "space_group": "C2/m", "property": "electric field gradients and quadrupole couplings", "method": {"name": "r²SCAN+rVV10", "program": "dft", "known_error": "In our tests on 74 crystals, 83 quadrupole couplings of various elements lay typically 10% from the measured ones, and within 25% four times in five, though small ones can be far off."}, "notes": ["The gradients are for atoms at rest. Vzz is the tensor's principal value of largest size. A coupling is the size of eQVzz/h, for the isotope's tabulated quadrupole moment Q (Stone, IAEA, INDC(NDS)-0833, 2021, and for Bi arXiv:2503.19488). A site's number counts its element's sites in the structure's order. The gradients are calculated with harder PAW data than usual, which can change the gradients at elements other than Bi by about a tenth.", "Spin–orbit coupling is left out, which can move the gradients at and beside Bi. In our tests it moved some heavy elements' by next to nothing, and Bi's in Bi₂Se₃ by over half.", "The remaining notes are on the crystal's structure and ground state.", "Without spin–orbit coupling, the gap in r²SCAN+rVV10 of a compound of Pb, Bi or Po can be far wider than the real one, as it is in PbTe and Bi₂Te₃.", "With spin–orbit coupling a gap in r²SCAN+rVV10 is usually too narrow, so it needn't be nearer the real one than the gap without."], "caution": "The crystal's structure or ground state is in some doubt; see the notes after the results.", "values": {"sites": {"Ba1": {"Vzz_1e21_V_per_m2": -20.0, "asymmetry": 0.16, "isotope": "137Ba", "quadrupole_coupling_size_MHz": 114, "highest_NQR_line_MHz": 57.3}, "Ba2": {"Vzz_1e21_V_per_m2": -18.5, "asymmetry": 0.2, "isotope": "137Ba", "quadrupole_coupling_size_MHz": 106, "highest_NQR_line_MHz": 53.2}, "Ba3": {"Vzz_1e21_V_per_m2": 18.3, "asymmetry": 0.13, "isotope": "137Ba", "quadrupole_coupling_size_MHz": 104, "highest_NQR_line_MHz": 52.4}, "Bi": {"Vzz_1e21_V_per_m2": 3.81, "asymmetry": 0.01, "Vzz_axis": "towards a neighbouring Ba", "isotope": "209Bi", "quadrupole_coupling_size_MHz": 38.9, "highest_NQR_line_MHz": 6.48}, "O": {"Vzz_1e21_V_per_m2": 1.06, "asymmetry": 0.44, "isotope": "17O", "quadrupole_coupling_size_MHz": 0.658, "highest_NQR_line_MHz": 0.19}}}, "structure": {"cell": {"a": 14.108, "b": 5.568, "c": 8.103, "beta": 104.75}, "sites": [["Ba", "2a", 0, 0, 0], ["Ba", "4i", 0.1435, 0, 0.576], ["Ba", "4i", 0.3258, 0, 0.104], ["Bi", "4i", 0.4014, 0, 0.7024], ["O", "4i", 0.1611, 0, 0.8906]], "relaxed_in": "r²SCAN+rVV10", "starting_structure": "a calculated one from the Alexandria database"}, "ground_state": {"method": "r²SCAN+rVV10", "program": "dft", "energy_above_hull_meV_per_atom": 89, "magnetic_order": "none"}, "notes_on_the_results": {"notes": ["By Löwdin's projections, Bi's p orbital along the axis of Vzz holds 1.29 electrons, and the two across it 1.30 each on average. These counts move charge from anions to cations, so they compare only between sites with like neighbours, and to about 0.03 electron. In our tests an imbalance of under 0.2 electron followed the gradient poorly.", "The remaining notes are on the crystal's structure and ground state.", "Another structure of this formula, one from Alexandria in space group P4/mmm, lies 47 meV per atom below the crystal."]}, "run_times": {"this_property": ["r²SCAN+rVV10 single point with electric field gradients (9 atoms, 162 k-points, 800 eV cutoff): 26 s on 16 vCPUs (AMD EPYC).", "r²SCAN+rVV10 single point (9 atoms, 162 k-points): 13 s on 16 vCPUs (AMD EPYC).", "Together these used 10 vCPU-minutes."]}}